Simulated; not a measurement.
{"formula": "CaScCu2", "space_group": "P4/mmm", "property": "Bader charges", "method": {"name": "r²SCAN, with Bader's analysis of the density", "program": "our DFT code", "known_error": "In our tests on over 100 crystals, our DFT code's and VASP's mean charges of an element differed by 0.01 e in the median, and by about 0.3 e at most, in perchlorates, where our DFT code's match a calculation with all the electrons."}, "notes": ["A Bader charge is not an oxidation state: in a salt it's usually smaller, and in an alloy it also counts how the atoms share the space.", "Our own script averages the atoms' charges, and gives any maximum of the density on a bond between two like atoms of a non-metal or metalloid to those atoms.", "Electrons between the atoms, as in an electride, count as an atom's unless the density has a maximum there."], "structure": {"cell": {"a": 3.368, "c": 6.848}, "sites": [["Ca", "1a", 0, 0, 0], ["Sc", "1b", 0, 0, 0.5], ["Cu", "2h", 0.5, 0.5, 0.3013]], "relaxed_in": "r²SCAN", "starting_structure": "a calculated one from the Alexandria database"}, "values": {"mean_charges_e": {"Ca": 1.28, "Sc": 1.48, "Cu": -1.38}, "mean_basin_volumes_Å3": {"Ca": 15.0, "Sc": 11.7, "Cu": 25.5}}, "ground_state": {"method": "r²SCAN", "program": "our DFT code", "energy_above_hull_meV_per_atom": 50, "magnetic_order": "none"}, "run_times": {"this_property": ["Our DFT code, r²SCAN single point with Bader charges (4 atoms, 2,700 k-points): 20 s on 4 vCPUs (AMD EPYC)."]}}